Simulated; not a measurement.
{"series": "Ions by the loss of Et from RuCpEt(CO)ₙ, in the gas", "what_changes": "the number of CO ligands, n", "about": "These values are gathered from the members' own records, and the series may have further members that aren't given here. A pair of members is compared in the methods that have both. The methods disagree on it if two put it in opposite orders, each by more than any stated margin, and it's otherwise too close to tell if one is within that margin. Signs are counted likewise. A percentage is null where the mean size is within the margin. Agreement between methods doesn't show that they're right.", "quantities": [{"quantity": "the threshold at 0 K of dissociative attachment, with the electron on what is lost, in eV", "methods_and_checks": ["A threshold is the least energy that an electron has to bring for the parts at rest, with no barrier or resonance calculated, and a negative one means that the step gives out energy. Single points in PySCF, in a triple-zeta basis with diffuse functions (quadruple zeta for CCSD(T)), on ωB97X-D3(BJ) structures, with a shared spin–orbit shift and, unless the value is vertical, zero-point energy. A member may never have been made. Each ion has the lowest form that any start reached. Other isomers weren't searched for, and may lie lower. Thresholds of attachment aren't checked against measurements."], "members": [{"member": "e⁻ + RuCpEt → RuCp + C2H5⁻", "note": "RuCpEt has 1 further Ru–C contact at a bonding distance (2.30 Å) and 1 further Ru–H contact at a bonding distance (1.82 Å).", "ωB97M-V": 3.29, "PBE0-D3(BJ)": 3.43, "r²SCAN-D4": 3.52, "B2GP-PLYP-D3(BJ)": 3.54, "CCSD(T)": 3.53}, {"member": "e⁻ + RuCpEt(CO) → RuCp(CO) + C2H5⁻", "note": "RuCpEt(CO) has 1 further Ru–C contact at a bonding distance (2.25 Å) and 1 further Ru–H contact at a bonding distance (1.74 Å).", "ωB97M-V": 3.2, "PBE0-D3(BJ)": 3.31, "r²SCAN-D4": 3.29, "B2GP-PLYP-D3(BJ)": 3.53}, {"member": "e⁻ + RuCpEt(CO)2 → RuCp(CO)2 + C2H5⁻", "ωB97M-V": 2.45, "PBE0-D3(BJ)": 2.51, "r²SCAN-D4": 2.48, "B2GP-PLYP-D3(BJ)": 2.69}], "agreement": {"margin": 0.05, "all methods": {"on_each_member's_sign": {"agree": 3, "disagree": 0}, "on_each_pair's_order": {"agree": 2, "disagree": 0, "too_close_to_tell": 1}}, "PBE0-D3(BJ) against ωB97M-V": {"on_each_member's_sign": {"agree": 3, "disagree": 0}, "on_each_pair's_order": {"agree": 3, "disagree": 0}, "mean_difference": 0.103, "mean_absolute_difference_as_percent_of_the_mean_size": 3.5, "mean_absolute_difference_in_changes_between_members_as_percent_of_their_mean_size": 9.5}, "r²SCAN-D4 against ωB97M-V": {"on_each_member's_sign": {"agree": 3, "disagree": 0}, "on_each_pair's_order": {"agree": 3, "disagree": 0}, "mean_difference": 0.117, "mean_absolute_difference_as_percent_of_the_mean_size": 3.9, "mean_absolute_difference_in_changes_between_members_as_percent_of_their_mean_size": 23.8}, "B2GP-PLYP-D3(BJ) against ωB97M-V": {"on_each_member's_sign": {"agree": 3, "disagree": 0}, "on_each_pair's_order": {"agree": 2, "disagree": 0, "too_close_to_tell": 1}, "mean_difference": 0.273, "mean_absolute_difference_as_percent_of_the_mean_size": 9.2, "mean_absolute_difference_in_changes_between_members_as_percent_of_their_mean_size": 10.7}}}, {"quantity": "the threshold at 0 K of dissociative ionisation, in eV", "methods_and_checks": ["A threshold is the least energy that an electron has to bring for the parts at rest, with no barrier or resonance calculated, and a negative one means that the step gives out energy. Single points in PySCF, in a triple-zeta basis with diffuse functions (quadruple zeta for CCSD(T)), on ωB97X-D3(BJ) structures, with a shared spin–orbit shift and, unless the value is vertical, zero-point energy. A member may never have been made. Each ion has the lowest form that any start reached. Other isomers weren't searched for, and may lie lower. The check that follows covers only the members that are marked as within it. On 16 measured thresholds of dissociative ionisation (of halomethanes, three hydrides and three carbonyls), ωB97M-V is off by a mean of 0.25 eV (2.1%), which passes the limit of 3% that was set beforehand, as do its trends."], "members": [{"member": "e⁻ + RuCpEt → RuCp⁺ + C2H5 + 2 e⁻", "note": "RuCpEt has 1 further Ru–C contact at a bonding distance (2.30 Å) and 1 further Ru–H contact at a bonding distance (1.82 Å).", "ωB97M-V": 8.78, "PBE0-D3(BJ)": 8.77, "r²SCAN-D4": 8.81, "B2GP-PLYP-D3(BJ)": 8.8, "CCSD(T)": 8.95}, {"member": "e⁻ + RuCpEt(CO) → RuCp(CO)⁺ + C2H5 + 2 e⁻", "note": "RuCpEt(CO) has 1 further Ru–C contact at a bonding distance (2.25 Å) and 1 further Ru–H contact at a bonding distance (1.74 Å).", "ωB97M-V": 9.35, "PBE0-D3(BJ)": 9.42, "r²SCAN-D4": 9.44, "B2GP-PLYP-D3(BJ)": 9.55}, {"member": "e⁻ + RuCpEt(CO)2 → RuCp(CO)2⁺ + C2H5 + 2 e⁻", "ωB97M-V": 8.98, "PBE0-D3(BJ)": 9.06, "r²SCAN-D4": 9.1, "B2GP-PLYP-D3(BJ)": 9.24}], "agreement": {"margin": 0.05, "all methods": {"on_each_member's_sign": {"agree": 3, "disagree": 0}, "on_each_pair's_order": {"agree": 3, "disagree": 0}}, "PBE0-D3(BJ) against ωB97M-V": {"on_each_member's_sign": {"agree": 3, "disagree": 0}, "on_each_pair's_order": {"agree": 3, "disagree": 0}, "mean_difference": 0.0467, "mean_absolute_difference_as_percent_of_the_mean_size": 0.6, "mean_absolute_difference_in_changes_between_members_as_percent_of_their_mean_size": 15.8}, "r²SCAN-D4 against ωB97M-V": {"on_each_member's_sign": {"agree": 3, "disagree": 0}, "on_each_pair's_order": {"agree": 3, "disagree": 0}, "mean_difference": 0.08, "mean_absolute_difference_as_percent_of_the_mean_size": 0.9, "mean_absolute_difference_in_changes_between_members_as_percent_of_their_mean_size": 15.8}, "B2GP-PLYP-D3(BJ) against ωB97M-V": {"on_each_member's_sign": {"agree": 3, "disagree": 0}, "on_each_pair's_order": {"agree": 3, "disagree": 0}, "mean_difference": 0.16, "mean_absolute_difference_as_percent_of_the_mean_size": 1.8, "mean_absolute_difference_in_changes_between_members_as_percent_of_their_mean_size": 42.1}}}, {"quantity": "the threshold at 0 K of dissociative attachment, with the electron on what remains, in eV", "methods_and_checks": ["A threshold is the least energy that an electron has to bring for the parts at rest, with no barrier or resonance calculated, and a negative one means that the step gives out energy. Single points in PySCF, in a triple-zeta basis with diffuse functions (quadruple zeta for CCSD(T)), on ωB97X-D3(BJ) structures, with a shared spin–orbit shift and, unless the value is vertical, zero-point energy. A member may never have been made. Each ion has the lowest form that any start reached. Other isomers weren't searched for, and may lie lower. Thresholds of attachment aren't checked against measurements."], "members": [{"member": "e⁻ + RuCpEt → RuCp⁻ + C2H5", "note": "RuCpEt has 1 further Ru–C contact at a bonding distance (2.30 Å) and 1 further Ru–H contact at a bonding distance (1.82 Å). The methods disagree on the spin of RuCp⁻: in CCSD(T) the triplet, at the neutral's structure, is 0.06 eV below the relaxed quintet that is given, in electronic energy. The methods disagree on the spin of RuCp⁻: the triplet is lower in B2GP-PLYP-D3(BJ), by up to 0.09 eV. The relaxed RuCp⁻ is taken as the quintet in every method. CCSD(T) is unsure, since its triples move it by 0.61 eV for this value.", "ωB97M-V": 2.57, "PBE0-D3(BJ)": 2.49, "r²SCAN-D4": 2.38, "B2GP-PLYP-D3(BJ)": 2.81, "CCSD(T)": 2.75}, {"member": "e⁻ + RuCpEt(CO) → RuCp(CO)⁻ + C2H5", "note": "RuCpEt(CO) has 1 further Ru–C contact at a bonding distance (2.25 Å) and 1 further Ru–H contact at a bonding distance (1.74 Å).", "ωB97M-V": 1.86, "PBE0-D3(BJ)": 1.71, "r²SCAN-D4": 1.52, "B2GP-PLYP-D3(BJ)": 1.79}, {"member": "e⁻ + RuCpEt(CO)2 → RuCp(CO)2⁻ + C2H5", "ωB97M-V": 0.48, "PBE0-D3(BJ)": 0.35, "r²SCAN-D4": 0.19, "B2GP-PLYP-D3(BJ)": 0.2}], "agreement": {"margin": 0.05, "all methods": {"on_each_member's_sign": {"agree": 3, "disagree": 0}, "on_each_pair's_order": {"agree": 3, "disagree": 0}}, "PBE0-D3(BJ) against ωB97M-V": {"on_each_member's_sign": {"agree": 3, "disagree": 0}, "on_each_pair's_order": {"agree": 3, "disagree": 0}, "mean_difference": -0.12, "mean_absolute_difference_as_percent_of_the_mean_size": 7.3, "mean_absolute_difference_in_changes_between_members_as_percent_of_their_mean_size": 3.3}, "r²SCAN-D4 against ωB97M-V": {"on_each_member's_sign": {"agree": 3, "disagree": 0}, "on_each_pair's_order": {"agree": 3, "disagree": 0}, "mean_difference": -0.273, "mean_absolute_difference_as_percent_of_the_mean_size": 16.7, "mean_absolute_difference_in_changes_between_members_as_percent_of_their_mean_size": 7.2}, "B2GP-PLYP-D3(BJ) against ωB97M-V": {"on_each_member's_sign": {"agree": 3, "disagree": 0}, "on_each_pair's_order": {"agree": 3, "disagree": 0}, "mean_difference": -0.0367, "mean_absolute_difference_as_percent_of_the_mean_size": 12.0, "mean_absolute_difference_in_changes_between_members_as_percent_of_their_mean_size": 24.9}}}]}